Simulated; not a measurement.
{"formula": "Sn(BF4)F", "space_group": "Cc", "property": "band gap", "method": {"name": "HSE06, without phonons or spin–orbit coupling, but for the values that name the coupling", "program": "dft"}, "notes": ["The change that spin–orbit coupling makes to the gap is from HSE06 made self-consistent with it.", "Coordinates of k are in the reciprocal axes of the conventional cell."], "caution": "The crystal's structure or ground state is in some doubt; see the notes after the results.", "structure": {"cell": {"a": 11.044, "b": 6.628, "c": 5.572, "beta": 106.32}, "sites": [["Sn", "4a", 0, 0.217, 0], ["B", "4a", 0.2606, 0.309, -0.1227], ["F", "4a", 0.0541, 0.0404, 0.3234], ["F", "4a", 0.1512, 0.6354, 0.197], ["F", "4a", 0.2256, 0.2219, 0.0826], ["F", "4a", 0.3329, 0.5163, 0.4746], ["F", "4a", 0.3344, 0.1762, -0.2096]], "relaxed_in": "r²SCAN+rVV10", "starting_structure": "a calculated one from the Alexandria database"}, "values": {"band_gap_eV": 5.86, "gap_type": "indirect", "valence_top_at": "Γ", "conduction_bottom_at": "zone-boundary point k = (0.5, 0.5, −0.5)", "least_direct_gap_eV": 6.09, "least_direct_gap_at": "zone-boundary point k = (1, 0, 0)", "band_gap_with_spin_orbit_eV": 5.8, "least_direct_gap_with_spin_orbit_eV": 6.04}, "ground_state": {"method": "r²SCAN+rVV10", "program": "dft", "energy_above_hull_meV_per_atom": 0, "band_gap_eV": 5.09, "band_gap_with_spin_orbit_eV": 5.02, "magnetic_order": "none"}, "notes_on_the_results": {"notes": ["The remaining notes are on the crystal's structure and ground state.", "The crystal's relaxation moved far from the starting structure.", "The crystal's strongest bonds, judged by their lengths, formed chains before its relaxation, and now form a three-dimensional network."], "on_the_method": {"known_error": "In our tests on ten ionic halides to which it gave 4 to 6 eV, HSE06 was 1.1 to 2.6 eV narrower than the measured band gap."}}, "run_times": {"this_property": ["HSE06 single point with band energies, 2 runs (14 atoms, bands at 3 k-points): 15 s (3×3×3 k-mesh) and 19 s (36 k-points) on 16 vCPUs (AMD EPYC).", "HSE06+SOC single point with band energies (14 atoms, 3×3×3 k-mesh, bands at 3 k-points): 1.7 min on 16 vCPUs (AMD EPYC).", "Together these used 37 vCPU-minutes."]}}